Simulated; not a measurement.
{"property": "adsorption energy", "adsorbate": "SiHCl3", "adsorbate_name": "trichlorosilane", "adsorbate_formula": "HCl3Si", "surface": "bare NiAl(110)", "series": ["Adsorption of the chlorosilanes on bare NiAl(110), changing the number of Cl", "Adsorption of SiHCl3 on bare silicides and aluminides, changing the compound"], "definition": "The energy of the slab with one adsorbate, less those of the relaxed clean slab and the free adsorbate, so that a negative one means binding. It has no zero-point, thermal or spin–orbit term.", "method": "Plane-wave PAW DFT, with a dipole correction and Gaussian smearing of 0.2 eV, extrapolated to none. r²SCAN+rVV10 relaxed the slabs at a cutoff of 570 eV with a shifted 2×2 mesh, and their energies are single points with a Γ-centred 3×3 mesh. rev-vdW-DF2 and vdW-DF2 each relaxed the lowest structure and its references again, with no search of its own (so a looser form may be lower in it) and with the slab scaled to its own lattice, at 510 eV (570 for vdW-DF2). The free adsorbate is in a box, at Γ with 0.01 eV of smearing. The DFT code's cutoffs are the middle of a smooth edge, and its single points have its search for lower electronic states. The slab's runs have no spin.", "slab": "The slab was cut from the bulk crystal, with 4 atomic layers. The lowest 2 are held at the bulk's places. Its cell has 32 Ni and 32 Al, and one adsorbate on one side, which is 1.08 per nm².", "search": "The learned potential PET-MAD with D3 and another learned potential proposed poses from 208 starts and 48 further moves. DFT took a few steps in 13 trials, and went on to relax 7. The search was for the whole molecule, and didn't look for its reactions, whose products may lie much lower. Starts were put in contact, so a barrier may lie between the gas and a structure here.", "known_errors": "Against 16 measured energies of NH₃ and small organic molecules on Cu, Ag, Au and Pt, r²SCAN+rVV10 failed our check. It missed them by 0.22 eV on average (31% of their mean), always binding too strongly, and changes between like cases by 0.22 eV (42%). The other methods' errors in the energies were 11% in rev-vdW-DF2, 34% in vdW-DF2 and 55% in RPBE (4 cases). None of those adsorbates had Cl or Si. Against the RPA on its own structures, on Cu, Ru, Mo and TiN, r²SCAN+rVV10 bound molecules more strongly by 0.42 eV on average (44%, in 38 cases), and atoms and radicals by 0.45 eV (12%, in 17). rev-vdW-DF2 did so by 21% and 13%. In 70 random cases, two searches that were at least as thorough as this one differed by over 0.05 eV in five (by up to 1.2 eV, or about 50%), and in a sixth only one of them found a minimum with the molecule whole. So a lower structure is missed in a few per cent or more. In 25 cases, 1.3 to 2 times the area moved the energy by 0.02 eV on average (1%), and 0.19 at most. On ten metallic faces two more held layers moved CO's and O's energies by 0.06 eV on average (2%), and by 0.13 at most.", "adsorption_energy_eV": {"r²SCAN+rVV10": -0.35, "rev-vdW-DF2": -0.33, "vdW-DF2": -0.33}, "agreement": "The 3 functionals agree on the sign. They span 0.02 eV, or 6% of r²SCAN+rVV10's value.", "lower_product_from_another_start": {"about": "So in r²SCAN+rVV10 the whole adsorbate is at best metastable. The barrier to this wasn't calculated and may be high, and other products may lie lower.", "binding": "It is split into Cl2HSi (bonded to the surface's Ni) and Cl (bonded to the surface's Al and Ni). Within the adsorbate 1 Si–Cl bond opened.", "energy_from_the_same_zero_eV": {"r²SCAN+rVV10": -1.41, "rev-vdW-DF2": -1.3, "vdW-DF2": -0.66}}, "in_r²SCAN+rVV10": {"geometry": {"about": "A bond here is a distance within 0.4 Å of the sum of two covalent radii, or 0.3 Å with H.", "binding": "No atom of it is within bonding distance of the surface, and it has no ordinary hydrogen bond.", "pair_that_comes_nearest_to_a_bond_ang": {"adsorbate Cl to surface Ni": 3.78}, "height_of_its_lowest_Cl_over_the_outermost_Al_and_Ni_ang": 3.66, "its_most_changed_bonds_free_and_adsorbed_ang": {"Si–Cl": [[2.03, 2.032], [2.03, 2.032], [2.03, 2.03]], "Si–H": [[1.466, 1.466]]}, "largest_move_in_the_slab_but_for_H_ang": {"Ni": 0.01}, "shortest_distance_to_its_periodic_images_ang": 7.01}, "parts_of_the_energy_eV": {"straining_the_slab": 0.0, "straining_the_adsorbate": 0.0, "joining_the_two_in_those_shapes": -0.35}, "rVV10's_term_within_the_whole_eV": -0.27, "bader_charges_e": {"net_on_the_adsorbate's_atoms": -0.05}, "dipole_of_the_free_adsorbate_debye": 0.76, "work_function_clean_and_covered_eV": [4.87, 4.43], "d_band_centre_of_the_clean_site_from_the_fermi_level_eV": {"Ni": -1.65}, "vibrations": {"about": "Harmonic and unscaled. The slab is fixed. Modes against the surface are rough, and those under 100 cm⁻¹ aren't listed.", "free_per_cm": [2303, 805, 803, 595, 593, 489, 250, 173, 173], "adsorbed_per_cm": [2298, 798, 796, 585, 584, 486, 245, 172, 170], "change_of_zero_point_energy_on_adsorption_eV": 0.01}, "structure": {"about": "In Å, from the slab's nearest atom, with z along the outward normal.", "cell_ang": [[11.43, 0.0, 0.0], [-5.715, 8.082, 0.0], [0.0, 0.0, 27.0]], "adsorbate": ["Si -1.50 -0.01 4.49", "H -1.46 -0.01 5.96", "Cl -2.49 1.65 3.86", "Cl -2.47 -1.68 3.85", "Cl 0.39 0.01 3.76"], "nearest_atoms_of_the_slab": ["Ni 0.00 0.00 0.00", "Al -1.43 -2.02 0.19", "Al -1.43 2.02 0.19", "Al -4.28 2.02 0.19", "Al -4.28 -2.02 0.19", "Ni -2.85 0.00 -0.01", "Al 1.43 2.02 0.19", "Al 1.43 -2.02 0.19", "Ni 2.86 0.00 0.00", "Ni -2.86 -4.04 -0.01"]}}, "as_the_other_functionals_relaxed_it": {"rev-vdW-DF2": {"lattice_longer_by_percent": 0.8, "distance_from_its_Cl_to_Al_ang": 3.72}, "vdW-DF2": {"lattice_longer_by_percent": 2.8, "distance_from_its_Cl_to_Al_ang": 3.94}}, "orbital_levels_from_the_vacuum_eV": {"about": "An empty level within 1.2 eV of the vacuum is left out.", "r²SCAN+rVV10": {"free_adsorbate": {"highest_filled": -8.33}}}, "runs_below": "They are those on the slab with its adsorbate, and any that ran out of memory. The references' had like inputs, and are left out with their warnings. The first steps were stopped after six on purpose, which the DFT code can call a failure.", "run_times": ["relaxations with a learned potential, and not DFT (69 atoms): 17 s on one shared H100.", "search for poses with the learned potential PET-MAD-S 1.6.0 and D3 (69 atoms): 512 s on 16 vCPUs (AMD EPYC).", "r²SCAN+rVV10 first steps from several poses in the DFT code, 4 runs (69 atoms): 245 to 1,268 s each on 8 vCPUs (AMD EPYC, Intel Xeon).", "r²SCAN+rVV10 relaxation, 6 runs (69 atoms): 43 to 275 s each on 8 vCPUs (AMD EPYC, Intel Xeon).", "r²SCAN+rVV10 forces at displaced structures, for vibrations, in the DFT code, 2 runs (69 atoms): 1,255 to 2,210 s each on 8 vCPUs (AMD EPYC, Intel Xeon).", "r²SCAN+rVV10 single point, 6 runs (69 atoms): 251 to 369 s each on 8 vCPUs (AMD EPYC, Intel Xeon).", "rev-vdW-DF2 relaxation, 2 runs (69 atoms): 238 to 255 s each on 8 vCPUs (AMD EPYC, Intel Xeon).", "rev-vdW-DF2 single point, 2 runs (69 atoms): 47 to 72 s each on 8 vCPUs (AMD EPYC, Intel Xeon).", "vdW-DF2 relaxation, 2 runs (69 atoms): 324 to 595 s each on 8 vCPUs (AMD EPYC, Intel Xeon).", "vdW-DF2 single point, 2 runs (69 atoms): 55 to 70 s each on 8 vCPUs (AMD EPYC)."]}